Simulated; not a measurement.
{"series": "ZrO2 with 1 X on cation sites, 1 anion vacancy and 1 uncompensated anion vacancy, in a cell of 32 formula units, stress-free", "what_changes": "the element X", "about": "These values are gathered from the members' own records, and the series may have further members that aren't given here. A pair of members is compared in the methods that have both. The methods disagree on it if two put it in opposite orders, each by more than any stated margin, and it's otherwise too close to tell if one is within that margin. Signs are counted likewise. A percentage is null where the mean size is within the margin. Agreement between methods doesn't show that they're right.", "quantities": [{"quantity": "the monoclinic (P2₁/c) phase's energy over the polar phase's, in meV per formula unit", "methods_and_checks": ["DFT, from structures that the learned potential PET-MAD proposed. Each semilocal functional has its own relaxations, and any other method is a single point on those of r²SCAN+rVV10. The nearest checks against measurements follow, for r²SCAN+rVV10. The tetragonal phase's energy over the monoclinic's at 0 K, against the heats of that change in hot HfO2 and ZrO2: 28% too high on 2 values (mark 30%); the change is 98% off. This missed our marks. Whether the dopants with which one lab found a high remanent polarisation (Y, La, Sr, Ba, Nd, Sm and Er) favour polar over monoclinic HfO2, at 6.25%, more than those with a low one (Al, Ga, In, Mg, Co and Ni): 42 of 42 pairs go the right way. This met our marks. The order within either group wasn't tested. Which way HfO2's phases move with more Y, Sr, Ba, Mg or Ce, against experiment: 5 of 6 go the right way. This met our marks. The wrong one is Mg's."], "members": [{"member": "Mg", "r²SCAN+rVV10": -27.2, "r²SCAN": -43.1, "PBEsol": -44.3, "LDA": -31.0, "HSE06": -55.5}, {"member": "Ca", "r²SCAN+rVV10": -22.2, "r²SCAN": -37.9, "PBEsol": -40.1, "LDA": -27.2, "HSE06": -49.9}, {"member": "Sr", "r²SCAN+rVV10": -18.9, "r²SCAN": -33.9, "PBEsol": -35.4, "LDA": -22.3, "HSE06": -45.1}], "agreement": {"margin": 2.0, "all methods": {"on_each_member's_sign": {"agree": 3, "disagree": 0}, "on_each_pair's_order": {"agree": 3, "disagree": 0}}, "r²SCAN against r²SCAN+rVV10": {"on_each_member's_sign": {"agree": 3, "disagree": 0}, "on_each_pair's_order": {"agree": 3, "disagree": 0}, "mean_difference": -15.5, "mean_absolute_difference_as_percent_of_the_mean_size": 68.2, "mean_absolute_difference_in_changes_between_members_as_percent_of_their_mean_size": 10.8}, "PBEsol against r²SCAN+rVV10": {"on_each_member's_sign": {"agree": 3, "disagree": 0}, "on_each_pair's_order": {"agree": 3, "disagree": 0}, "mean_difference": -17.2, "mean_absolute_difference_as_percent_of_the_mean_size": 75.4, "mean_absolute_difference_in_changes_between_members_as_percent_of_their_mean_size": 16.9}, "LDA against r²SCAN+rVV10": {"on_each_member's_sign": {"agree": 3, "disagree": 0}, "on_each_pair's_order": {"agree": 3, "disagree": 0}, "mean_difference": -4.07, "mean_absolute_difference_as_percent_of_the_mean_size": 17.9, "mean_absolute_difference_in_changes_between_members_as_percent_of_their_mean_size": 19.3}, "HSE06 against r²SCAN+rVV10": {"on_each_member's_sign": {"agree": 3, "disagree": 0}, "on_each_pair's_order": {"agree": 3, "disagree": 0}, "mean_difference": -27.4, "mean_absolute_difference_as_percent_of_the_mean_size": 120.4, "mean_absolute_difference_in_changes_between_members_as_percent_of_their_mean_size": 25.3}}}, {"quantity": "the tetragonal (P4₂/nmc) phase's energy over the polar phase's, in meV per formula unit", "methods_and_checks": ["DFT, from structures that the learned potential PET-MAD proposed. Each semilocal functional has its own relaxations, and any other method is a single point on those of r²SCAN+rVV10. The nearest checks against measurements follow, for r²SCAN+rVV10. The tetragonal phase's energy over the monoclinic's at 0 K, against the heats of that change in hot HfO2 and ZrO2: 28% too high on 2 values (mark 30%); the change is 98% off. This missed our marks. Whether the dopants with which one lab found a high remanent polarisation (Y, La, Sr, Ba, Nd, Sm and Er) favour polar over monoclinic HfO2, at 6.25%, more than those with a low one (Al, Ga, In, Mg, Co and Ni): 42 of 42 pairs go the right way. This met our marks. The order within either group wasn't tested. Which way HfO2's phases move with more Y, Sr, Ba, Mg or Ce, against experiment: 5 of 6 go the right way. This met our marks. The wrong one is Mg's."], "members": [{"member": "Mg", "r²SCAN+rVV10": 11.8, "r²SCAN": 16.5, "PBEsol": 11.5, "LDA": -4.7, "HSE06": 17.4}, {"member": "Ca", "r²SCAN+rVV10": 10.7, "r²SCAN": 15.5, "PBEsol": 10.9, "LDA": -6.4, "HSE06": 16.4}, {"member": "Sr", "r²SCAN+rVV10": 14.6, "r²SCAN": 18.1, "PBEsol": 14.1, "LDA": -0.8, "HSE06": 18.2}], "agreement": {"margin": 2.0, "all methods": {"on_each_member's_sign": {"agree": 0, "disagree": 2, "too_close_to_tell": 1}, "on_each_pair's_order": {"agree": 0, "disagree": 0, "too_close_to_tell": 3}}, "r²SCAN against r²SCAN+rVV10": {"on_each_member's_sign": {"agree": 3, "disagree": 0}, "on_each_pair's_order": {"agree": 1, "disagree": 0, "too_close_to_tell": 2}, "mean_difference": 4.33, "mean_absolute_difference_as_percent_of_the_mean_size": 35.0, "mean_absolute_difference_in_changes_between_members_as_percent_of_their_mean_size": 33.3}, "PBEsol against r²SCAN+rVV10": {"on_each_member's_sign": {"agree": 3, "disagree": 0}, "on_each_pair's_order": {"agree": 2, "disagree": 0, "too_close_to_tell": 1}, "mean_difference": -0.2, "mean_absolute_difference_as_percent_of_the_mean_size": 2.7, "mean_absolute_difference_in_changes_between_members_as_percent_of_their_mean_size": 17.9}, "LDA against r²SCAN+rVV10": {"on_each_member's_sign": {"agree": 0, "disagree": 2, "too_close_to_tell": 1}, "on_each_pair's_order": {"agree": 2, "disagree": 0, "too_close_to_tell": 1}, "mean_difference": -16.3, "mean_absolute_difference_as_percent_of_the_mean_size": 132.1, "mean_absolute_difference_in_changes_between_members_as_percent_of_their_mean_size": 43.6}, "HSE06 against r²SCAN+rVV10": {"on_each_member's_sign": {"agree": 3, "disagree": 0}, "on_each_pair's_order": {"agree": 0, "disagree": 0, "too_close_to_tell": 3}, "mean_difference": 4.97, "mean_absolute_difference_as_percent_of_the_mean_size": 40.2, "mean_absolute_difference_in_changes_between_members_as_percent_of_their_mean_size": 53.8}}}, {"quantity": "the polar phase's gap, in eV", "methods_and_checks": ["DFT, from structures that the learned potential PET-MAD proposed. Each semilocal functional has its own relaxations, and any other method is a single point on those of r²SCAN+rVV10. The gap counts a defect's level. The nearest checks against measurements follow. The HSE06 gap, against a film of Hf0.5Zr0.5O2: 6% too high on 1 value (mark 10%). This met our marks."], "members": [{"member": "Mg", "r²SCAN+rVV10": 1.73, "r²SCAN": 1.76, "PBEsol": 1.46, "LDA": 1.4, "HSE06": 2.4}, {"member": "Ca", "r²SCAN+rVV10": 1.62, "r²SCAN": 1.65, "PBEsol": 1.37, "LDA": 1.3, "HSE06": 2.28}, {"member": "Sr", "r²SCAN+rVV10": 1.69, "r²SCAN": 1.7, "PBEsol": 1.39, "LDA": 1.33, "HSE06": 2.34}], "agreement": {"margin": 0.03, "all methods": {"on_each_member's_sign": {"agree": 3, "disagree": 0}, "on_each_pair's_order": {"agree": 2, "disagree": 0, "too_close_to_tell": 1}}, "r²SCAN against r²SCAN+rVV10": {"on_each_member's_sign": {"agree": 3, "disagree": 0}, "on_each_pair's_order": {"agree": 3, "disagree": 0}, "mean_difference": 0.0233, "mean_absolute_difference_as_percent_of_the_mean_size": 1.4, "mean_absolute_difference_in_changes_between_members_as_percent_of_their_mean_size": 18.2}, "PBEsol against r²SCAN+rVV10": {"on_each_member's_sign": {"agree": 3, "disagree": 0}, "on_each_pair's_order": {"agree": 2, "disagree": 0, "too_close_to_tell": 1}, "mean_difference": -0.273, "mean_absolute_difference_as_percent_of_the_mean_size": 16.3, "mean_absolute_difference_in_changes_between_members_as_percent_of_their_mean_size": 45.5}, "LDA against r²SCAN+rVV10": {"on_each_member's_sign": {"agree": 3, "disagree": 0}, "on_each_pair's_order": {"agree": 2, "disagree": 0, "too_close_to_tell": 1}, "mean_difference": -0.337, "mean_absolute_difference_as_percent_of_the_mean_size": 20.0, "mean_absolute_difference_in_changes_between_members_as_percent_of_their_mean_size": 36.4}, "HSE06 against r²SCAN+rVV10": {"on_each_member's_sign": {"agree": 3, "disagree": 0}, "on_each_pair's_order": {"agree": 3, "disagree": 0}, "mean_difference": 0.66, "mean_absolute_difference_as_percent_of_the_mean_size": 39.3, "mean_absolute_difference_in_changes_between_members_as_percent_of_their_mean_size": 18.2}}}, {"quantity": "the barrier to uniform reversal by the tetragonal structure, in meV per formula unit", "methods_and_checks": ["DFT, from structures that the learned potential PET-MAD proposed. Each semilocal functional has its own relaxations, and any other method is a single point on those of r²SCAN+rVV10. A barrier is its top over the starting state, so it leaves out the larger climb from any lower structure on the way. Barriers have no measured values. The nearest checks against measurements follow, for r²SCAN+rVV10. The steepest slope of a uniform reversal's energy against its polarisation, on the route where it's least, against the coercive fields along c of (111) HfO2 films with Ce, Y or Zr: 7.7 times as large on 5 values (mark 50%). This missed our marks. Films switch by nuclei and moving walls."], "members": [{"member": "Mg", "r²SCAN+rVV10": 38.4, "r²SCAN": 37.6, "PBEsol": 37.4, "LDA": 35.1, "HSE06": 37.0}, {"member": "Ca", "r²SCAN+rVV10": 38.0, "r²SCAN": 36.8, "PBEsol": 37.2, "LDA": 35.3, "HSE06": 36.2}, {"member": "Sr", "r²SCAN+rVV10": 43.9, "r²SCAN": 43.6, "PBEsol": 41.8, "LDA": 40.6, "HSE06": 40.1}], "agreement": {"margin": 2.0, "all methods": {"on_each_member's_sign": {"agree": 3, "disagree": 0}, "on_each_pair's_order": {"agree": 2, "disagree": 0, "too_close_to_tell": 1}}, "r²SCAN against r²SCAN+rVV10": {"on_each_member's_sign": {"agree": 3, "disagree": 0}, "on_each_pair's_order": {"agree": 2, "disagree": 0, "too_close_to_tell": 1}, "mean_difference": -0.767, "mean_absolute_difference_as_percent_of_the_mean_size": 1.9, "mean_absolute_difference_in_changes_between_members_as_percent_of_their_mean_size": 15.3}, "PBEsol against r²SCAN+rVV10": {"on_each_member's_sign": {"agree": 3, "disagree": 0}, "on_each_pair's_order": {"agree": 2, "disagree": 0, "too_close_to_tell": 1}, "mean_difference": -1.3, "mean_absolute_difference_as_percent_of_the_mean_size": 3.2, "mean_absolute_difference_in_changes_between_members_as_percent_of_their_mean_size": 22.0}, "LDA against r²SCAN+rVV10": {"on_each_member's_sign": {"agree": 3, "disagree": 0}, "on_each_pair's_order": {"agree": 2, "disagree": 0, "too_close_to_tell": 1}, "mean_difference": -3.1, "mean_absolute_difference_as_percent_of_the_mean_size": 7.7, "mean_absolute_difference_in_changes_between_members_as_percent_of_their_mean_size": 10.2}, "HSE06 against r²SCAN+rVV10": {"on_each_member's_sign": {"agree": 3, "disagree": 0}, "on_each_pair's_order": {"agree": 2, "disagree": 0, "too_close_to_tell": 1}, "mean_difference": -2.33, "mean_absolute_difference_as_percent_of_the_mean_size": 5.8, "mean_absolute_difference_in_changes_between_members_as_percent_of_their_mean_size": 40.7}}}, {"quantity": "the barrier to uniform reversal across the cation planes, in meV per formula unit", "methods_and_checks": ["DFT, from structures that the learned potential PET-MAD proposed. Each semilocal functional has its own relaxations, and any other method is a single point on those of r²SCAN+rVV10. A barrier is its top over the starting state, so it leaves out the larger climb from any lower structure on the way. Barriers have no measured values. The nearest checks against measurements follow, for r²SCAN+rVV10. The steepest slope of a uniform reversal's energy against its polarisation, on the route where it's least, against the coercive fields along c of (111) HfO2 films with Ce, Y or Zr: 7.7 times as large on 5 values (mark 50%). This missed our marks. Films switch by nuclei and moving walls."], "members": [{"member": "Mg", "r²SCAN+rVV10": 121.9, "r²SCAN": 134.1, "PBEsol": 124.8, "LDA": 119.7, "HSE06": 154.0}, {"member": "Ca", "r²SCAN+rVV10": 127.2, "r²SCAN": 140.5, "PBEsol": 130.4, "LDA": 125.2, "HSE06": 162.0}, {"member": "Sr", "r²SCAN+rVV10": 124.8, "r²SCAN": 137.7, "PBEsol": 127.8, "LDA": 123.1, "HSE06": 158.4}], "agreement": {"margin": 2.0, "all methods": {"on_each_member's_sign": {"agree": 3, "disagree": 0}, "on_each_pair's_order": {"agree": 3, "disagree": 0}}, "r²SCAN against r²SCAN+rVV10": {"on_each_member's_sign": {"agree": 3, "disagree": 0}, "on_each_pair's_order": {"agree": 3, "disagree": 0}, "mean_difference": 12.8, "mean_absolute_difference_as_percent_of_the_mean_size": 10.3, "mean_absolute_difference_in_changes_between_members_as_percent_of_their_mean_size": 20.8}, "PBEsol against r²SCAN+rVV10": {"on_each_member's_sign": {"agree": 3, "disagree": 0}, "on_each_pair's_order": {"agree": 3, "disagree": 0}, "mean_difference": 3.03, "mean_absolute_difference_as_percent_of_the_mean_size": 2.4, "mean_absolute_difference_in_changes_between_members_as_percent_of_their_mean_size": 5.7}, "LDA against r²SCAN+rVV10": {"on_each_member's_sign": {"agree": 3, "disagree": 0}, "on_each_pair's_order": {"agree": 3, "disagree": 0}, "mean_difference": -1.97, "mean_absolute_difference_as_percent_of_the_mean_size": 1.6, "mean_absolute_difference_in_changes_between_members_as_percent_of_their_mean_size": 9.4}, "HSE06 against r²SCAN+rVV10": {"on_each_member's_sign": {"agree": 3, "disagree": 0}, "on_each_pair's_order": {"agree": 3, "disagree": 0}, "mean_difference": 33.5, "mean_absolute_difference_as_percent_of_the_mean_size": 26.9, "mean_absolute_difference_in_changes_between_members_as_percent_of_their_mean_size": 50.9}}}, {"quantity": "the barrier on the lowest free path found, in meV per formula unit", "methods_and_checks": ["DFT, from structures that the learned potential PET-MAD proposed. Each semilocal functional has its own relaxations, and any other method is a single point on those of r²SCAN+rVV10. A barrier is its top over the starting state, so it leaves out the larger climb from any lower structure on the way. On a free path the rows of atoms needn't reverse in step, so its barrier depends on the cell's size. The main method is r²SCAN+rVV10. The other methods have only the saddle that is highest in the main one. Barriers have no measured values. The nearest checks against measurements follow, for r²SCAN+rVV10. The steepest slope of a uniform reversal's energy against its polarisation, on the route where it's least, against the coercive fields along c of (111) HfO2 films with Ce, Y or Zr: 7.7 times as large on 5 values (mark 50%). This missed our marks. Films switch by nuclei and moving walls."], "members": [{"member": "Mg", "note": "Its own record lists a doubt. ", "r²SCAN+rVV10": 34.8, "r²SCAN": 34.9, "PBEsol": 33.7, "LDA": 29.8, "HSE06": 34.6}, {"member": "Ca", "note": "Its own record lists a doubt. ", "r²SCAN+rVV10": 30.6, "r²SCAN": 30.6, "PBEsol": 29.8, "LDA": 26.6, "HSE06": 30.1}, {"member": "Sr", "note": "Its own record lists a doubt. r²SCAN+rVV10 found no saddle near the free path's top, which was only relaxed across PET-MAD's path, and wasn't relaxed in other functionals.", "r²SCAN+rVV10": 33.4, "HSE06": 31.4}], "agreement": {"margin": 2.0, "all methods": {"on_each_member's_sign": {"agree": 3, "disagree": 0}, "on_each_pair's_order": {"agree": 1, "disagree": 0, "too_close_to_tell": 2}}, "HSE06 against r²SCAN+rVV10": {"on_each_member's_sign": {"agree": 3, "disagree": 0}, "on_each_pair's_order": {"agree": 1, "disagree": 0, "too_close_to_tell": 2}, "mean_difference": -0.9, "mean_absolute_difference_as_percent_of_the_mean_size": 2.7, "mean_absolute_difference_in_changes_between_members_as_percent_of_their_mean_size": 42.9}, "r²SCAN against r²SCAN+rVV10": {"on_each_member's_sign": {"agree": 2, "disagree": 0}, "on_each_pair's_order": {"agree": 1, "disagree": 0}, "mean_difference": 0.05, "mean_absolute_difference_as_percent_of_the_mean_size": 0.2, "mean_absolute_difference_in_changes_between_members_as_percent_of_their_mean_size": 2.4}, "PBEsol against r²SCAN+rVV10": {"on_each_member's_sign": {"agree": 2, "disagree": 0}, "on_each_pair's_order": {"agree": 1, "disagree": 0}, "mean_difference": -0.95, "mean_absolute_difference_as_percent_of_the_mean_size": 2.9, "mean_absolute_difference_in_changes_between_members_as_percent_of_their_mean_size": 7.1}, "LDA against r²SCAN+rVV10": {"on_each_member's_sign": {"agree": 2, "disagree": 0}, "on_each_pair's_order": {"agree": 1, "disagree": 0}, "mean_difference": -4.5, "mean_absolute_difference_as_percent_of_the_mean_size": 13.8, "mean_absolute_difference_in_changes_between_members_as_percent_of_their_mean_size": 23.8}}}, {"quantity": "the polarisation that reverses by the tetragonal structure, in μC/cm²", "methods_and_checks": ["DFT, from structures that the learned potential PET-MAD proposed. Each semilocal functional has its own relaxations, and any other method is a single point on those of r²SCAN+rVV10. The nearest checks against measurements follow, for r²SCAN+rVV10. The polarisation by the tetragonal route, against spontaneous ones inferred from Y-doped HfO2 films: 12% off on 3 values (mark 20%). This met our marks. That polarisation, against √3 times the remanent one of (111) HfO2 films with Ce, Y or Zr: 2.1 times as large on 5 values (mark 20%); the changes are 46% off; 2 of 2 go the right way. This missed our marks. A remanent value counts only the part of a film that is polar and switches."], "members": [{"member": "Mg", "r²SCAN+rVV10": 49.4, "r²SCAN": 47.5, "PBEsol": 50.3, "LDA": 52.1}, {"member": "Ca", "r²SCAN+rVV10": 48.6, "r²SCAN": 46.7, "PBEsol": 49.5, "LDA": 51.1}, {"member": "Sr", "r²SCAN+rVV10": 48.1, "r²SCAN": 46.2, "PBEsol": 49.0, "LDA": 50.5}], "agreement": {"margin": 0.3, "all methods": {"on_each_member's_sign": {"agree": 3, "disagree": 0}, "on_each_pair's_order": {"agree": 3, "disagree": 0}}, "r²SCAN against r²SCAN+rVV10": {"on_each_member's_sign": {"agree": 3, "disagree": 0}, "on_each_pair's_order": {"agree": 3, "disagree": 0}, "mean_difference": -1.9, "mean_absolute_difference_as_percent_of_the_mean_size": 3.9, "mean_absolute_difference_in_changes_between_members_as_percent_of_their_mean_size": 0.0}, "PBEsol against r²SCAN+rVV10": {"on_each_member's_sign": {"agree": 3, "disagree": 0}, "on_each_pair's_order": {"agree": 3, "disagree": 0}, "mean_difference": 0.9, "mean_absolute_difference_as_percent_of_the_mean_size": 1.8, "mean_absolute_difference_in_changes_between_members_as_percent_of_their_mean_size": 0.0}, "LDA against r²SCAN+rVV10": {"on_each_member's_sign": {"agree": 3, "disagree": 0}, "on_each_pair's_order": {"agree": 3, "disagree": 0}, "mean_difference": 2.53, "mean_absolute_difference_as_percent_of_the_mean_size": 5.2, "mean_absolute_difference_in_changes_between_members_as_percent_of_their_mean_size": 23.1}}}, {"quantity": "the polarisation that reverses across the cation planes, in μC/cm²", "methods_and_checks": ["DFT, from structures that the learned potential PET-MAD proposed. Each semilocal functional has its own relaxations, and any other method is a single point on those of r²SCAN+rVV10. The nearest checks against measurements follow, for r²SCAN+rVV10. The polarisation by the tetragonal route, against spontaneous ones inferred from Y-doped HfO2 films: 12% off on 3 values (mark 20%). This met our marks. That polarisation, against √3 times the remanent one of (111) HfO2 films with Ce, Y or Zr: 2.1 times as large on 5 values (mark 20%); the changes are 46% off; 2 of 2 go the right way. This missed our marks. A remanent value counts only the part of a film that is polar and switches."], "members": [{"member": "Mg", "r²SCAN+rVV10": 65.5, "r²SCAN": 66.9, "PBEsol": 65.3, "LDA": 65.3}, {"member": "Ca", "r²SCAN+rVV10": 65.5, "r²SCAN": 66.7, "PBEsol": 65.2, "LDA": 65.4}, {"member": "Sr", "r²SCAN+rVV10": 64.4, "r²SCAN": 66.1, "PBEsol": 64.7, "LDA": 64.7}], "agreement": {"margin": 0.3, "all methods": {"on_each_member's_sign": {"agree": 3, "disagree": 0}, "on_each_pair's_order": {"agree": 2, "disagree": 0, "too_close_to_tell": 1}}, "r²SCAN against r²SCAN+rVV10": {"on_each_member's_sign": {"agree": 3, "disagree": 0}, "on_each_pair's_order": {"agree": 2, "disagree": 0, "too_close_to_tell": 1}, "mean_difference": 1.43, "mean_absolute_difference_as_percent_of_the_mean_size": 2.2, "mean_absolute_difference_in_changes_between_members_as_percent_of_their_mean_size": 45.5}, "PBEsol against r²SCAN+rVV10": {"on_each_member's_sign": {"agree": 3, "disagree": 0}, "on_each_pair's_order": {"agree": 2, "disagree": 0, "too_close_to_tell": 1}, "mean_difference": -0.0667, "mean_absolute_difference_as_percent_of_the_mean_size": 0.4, "mean_absolute_difference_in_changes_between_members_as_percent_of_their_mean_size": 54.5}, "LDA against r²SCAN+rVV10": {"on_each_member's_sign": {"agree": 3, "disagree": 0}, "on_each_pair's_order": {"agree": 2, "disagree": 0, "too_close_to_tell": 1}, "mean_difference": 0.0, "mean_absolute_difference_as_percent_of_the_mean_size": 0.3, "mean_absolute_difference_in_changes_between_members_as_percent_of_their_mean_size": 45.5}}}]}